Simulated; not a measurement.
{"formula": "Bi2OS2", "space_group": "P4/nmm", "property": "point defect", "of": {"defect": "S on Bi's site", "site": ["Bi", "2c", 0.25, 0.25, 0.6331]}, "method": {"name": "HSE06 supercell at one k-point, with the atoms held where r²SCAN+rVV10 left them after a search in PBEsol, and corrected for its size", "program": "VASP 6.6.1, with our DFT code for the band gap and the permittivities, our DFT code for the step to the valence-band top, and pydefect 0.10.1 for the correction", "known_error": "This sort of defect wasn't checked systematically, but donors' levels deeper than 0.1 eV were 0.3 eV from measured ones on average, and anion vacancies' 0.5 eV. Any check of this hybrid's levels against measurement, here or in the notes, used r²SCAN's step from the supercell's highest filled level to the valence-band top. None was repeated with the hybrid's own step, which is used here. That step is calculated in our DFT code, and is taken to be the same in VASP."}, "notes": ["The remaining notes are on the crystal's structure and ground state.", "The ground state's two gaps alone don't show whether spin–orbit coupling has inverted the bands.", "Without spin–orbit coupling, the gap in r²SCAN+rVV10 of a compound of Pb, Bi or Po can be far wider than the real one, as it is in PbTe and Bi₂Te₃.", "With spin–orbit coupling a gap in r²SCAN+rVV10 is usually too narrow, unless the bands are inverted, so it needn't be nearer the real one than the gap without."], "caution": "Some of these results are doubtful; see the notes after them.", "structure": {"origin_choice": 2, "cell": {"a": 3.948, "c": 13.913}, "sites": [["Bi", "2c", 0.25, 0.25, 0.0898], ["Bi", "2c", 0.25, 0.25, 0.6331], ["O", "2a", 0.75, 0.25, 0], ["S", "2c", 0.25, 0.25, 0.3924], ["S", "2c", 0.25, 0.25, 0.8129]], "relaxed_in": "r²SCAN+rVV10", "starting_structure": "a calculated one from the Materials Project"}, "values": {"host_band_gap_eV": 1.28, "stable_charges": [1, 0, -1], "transition_levels": [{"charges": "+1/0", "above_valence_band_eV": 0.56, "below_conduction_band_eV": 0.72}, {"charges": "0/-1", "above_valence_band_eV": 0.73, "below_conduction_band_eV": 0.56}]}, "ground_state": {"method": "r²SCAN+rVV10", "program": "our DFT code", "energy_above_hull_meV_per_atom": 0, "magnetic_order": "none"}, "notes_on_the_results": {"notes": ["Charges from +1 to −1 were calculated, in a supercell of 80 atoms whose images lie 11.2 Å apart. There, at one mean-value k-point, away from Γ, VASP relaxed ten defect structures with PBEsol, and then, with r²SCAN+rVV10, the best at each charge that the defect held. A relaxation stops, often at its first step in the second functional, once it is predicted to gain under 4 meV more in the first or 8 meV in the second, and that gain is counted. One that runs out of steps may have up to 50 meV left. The size correction (after Kumagai and Oba) uses a static permittivity of 27 to over 200 by axis. Of two sites it is on the one that is lowest at a charge of +1, by 0.38 eV in PBEsol. Its other charges were started only there, and on another site its levels may differ.", "VASP then ran HSE06 on three of the defect's structures and on the perfect cell, with the atoms held. Those are the states that were stable in r²SCAN or might become so, and the hybrid hasn't tested any other charge. The valence-band top is the perfect cell's highest level, moved by HSE06's own step from its k-point to the true top, and the gap of 1.3 eV is HSE06's by our DFT code. These values leave out spin–orbit coupling, which narrows the ground state's gap by 0.59 eV. The step from the perfect cell's highest filled level to the valence-band top is 0.41 eV, by two HSE06 runs in our DFT code on r²SCAN+rVV10's structures: the perfect supercell at its one k-point, and the crystal's own cell on a k-mesh. Having only one k-point shifts that level, usually downwards through the exact exchange, and counting the step from it cancels that error.", "As the Fermi level rises through the gap, the defect's charge goes from +1 to 0, then −1. (+1/0) lies 0.56 eV above the valence-band top and 0.72 eV below the conduction-band bottom. (0/−1) lies 0.73 eV above the valence-band top and 0.56 eV below the conduction-band bottom.", "Counting from the valence-band top, the study from r²SCAN+rVV10's energies, in the same gap, has (+1/0) at 0.44 eV; (0/−1) at 0.77 eV. That study's figures are by VASP.", "At a charge of +1, it has 3 S at 1.97 to 2.15 Å, where Bi had 5 S at 2.50 to 2.81 Å, and lies 0.5 Å off the site. At a charge of 0, with one unpaired electron and 56% of the atoms' spin on two S, it has 3 S at 1.98 to 2.96 Å, where Bi had 5 S at 2.50 to 2.81 Å, and lies 0.5 Å off the site. At a charge of −1, it has 2 S at 2.02 to 2.09 Å, where Bi had 5 S at 2.50 to 2.81 Å, and lies 0.8 Å off the site.", "Places off the site weren't searched at a charge of +1, and so small an ion may lie lower at one. Only the nearest neighbours are listed, so longer bonds may be left out.", "The charge 0 is stable by only 0.08 eV, which is within this method's error, so it may not be stable at all."]}, "run_times": {"this_property": ["Our DFT code, r²SCAN single point, 2 runs (10 atoms): 5 s (50 k-points) and 6 s (196 k-points) on 4 vCPUs.", "Our DFT code, r²SCAN single point with band energies, 7 runs (10 atoms): from 5 s (50 k-points, bands at 7 k-points) to 9 s (50 k-points, bands at 10 k-points) on 4 vCPUs, summing to 52 s.", "Our DFT code, HSE06 single point with band energies (10 atoms, 98 k-points, bands at 2 k-points): 31 s on 16 vCPUs (AMD EPYC).", "Our DFT code, r²SCAN DFPT Γ-point phonons, permittivity and Born charges with their ground state (10 atoms, 128 k-points, 672-point k-mesh for the field's response in a reduced basis): 4.5 min on 16 vCPUs (AMD EPYC).", "Our DFT code, r²SCAN DFPT Γ-point phonons with their ground state (10 atoms, 400 k-points): 4.0 min on 16 vCPUs (AMD EPYC).", "pydefect, finite-size charge corrections, 11 runs: 2 to 5 s each on 4 vCPUs, summing to 39 s.", "Our DFT code, HSE06 single point of the perfect supercell for the step to the valence-band top (80 atoms, 1 k-point): 51 s on 16 vCPUs (Intel Xeon).", "Our DFT code, HSE06 single point with band edges for the step to the valence-band top (10 atoms, 98 k-points): 49 s on 16 vCPUs (Intel Xeon).", "Its runs, timed or not, include those on the perfect crystal, and the semilocal search for the defect's structures."]}}